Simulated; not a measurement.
{"material": "amorphous SiO₂/largely crystalline HfO₂ with an oxide layer of 75% La and 25% Tl", "family": "dipole layers between amorphous silica and largely crystalline hafnia", "design": {"dopant": "Tl", "codopant": "La", "share": 75}, "added_cations_1e14_per_cm2": {"La": 5.44, "Tl": 1.81}, "method": "Learned potentials made this structure. NEP89 quenched the two films, and PET-MAD relaxed them, and then, with every mass set to 25 u, melted the middle of the stack at 5000 K, held it at 3200 K for 4.5 ps, cooled it to 1400 K in 9 ps and then to 100 K, and relaxed it. r²SCAN at 500 eV (PAW, Γ point, dipole correction) then relaxed it for up to 12 steps, towards 0.12 eV/Å. Atoms tagged 0 stayed where the potentials put them, and those tagged 2 moved as one body. The undoped stacks' and crystalline oxides' values were calculated beforehand in the DFT code, with the same PAW files. A threshold shift is the vacuum step of a blank, which is the same stack with a layer of HfO₂, less this stack's.", "check_against_measurements": "This method missed its check: for six elements, differences between mean shifts were 0.32 V off, where 0.25 was allowed and predicting no change gives 0.44. That supports a large change's direction, and not its size. The other quantities are unchecked. No measured shift was compared for Tl.", "limits": "There is no silicon channel, gate metal or fixed charge, and the layer was put at the interface by hand. The potentials have no explicit long-range electrostatics. PET-MAD's energies favour large dipoles more than r²SCAN's do, so it probably exaggerates differences between layers. The slab's free faces can set its gap. The melt's height is fixed by an assumed volume for each oxide, which the added thickness mostly repeats.", "note": "This is one small glass. Its step scatters from glass to glass by 0.6 to 1.2 V, depending on the layer, so only the mean of many is a prediction. A state's shares are as the DFT code divides it among the atoms, and another division would give other shares.", "zero_of_the_shifts": "The blank only adds HfO₂ to HfO₂, which should shift nothing, yet its vacuum step lies 0.26 ± 0.05 V from that of the stack with no layer, for an unknown cause. So the zero of these shifts is unsure by about that much, and those from the blank were mostly more negative than the measured ones.", "threshold_shift_of_all_cells_V": {"mean": -0.825, "standard_error": 0.069, "cells": 127, "mean_from_the_stack_with_no_layer": -0.556}, "r2SCAN": {"vacuum_step_hafnia_less_silica_eV": -1.023, "slab_gap_eV": 3.67, "highest_filled_state_shares": {"O": 0.72, "Si": 0.0, "Hf": 0.04, "La": 0.01, "Tl": 0.23}, "lowest_empty_state_shares": {"O": 0.33, "Si": 0.0, "Hf": 0.26, "La": 0.4, "Tl": 0.01}, "threshold_shift_V": -0.122, "largest_force_left_eV_per_angstrom": 0.148, "dopants": {"La": {"effective_coordination_number": 5.29, "oxygen_bond_angstrom": 2.449, "share_of_its_oxygens_on_Si": 0.4, "share_of_its_oxygens_on_Hf": 0.67}, "Tl": {"effective_coordination_number": 2.9, "oxygen_bond_angstrom": 2.548, "share_of_its_oxygens_on_Si": 0.29, "share_of_its_oxygens_on_Hf": 0.71}}, "Si_O_Si_bridges": 42, "oxygens_on_one_Si": 12, "O_O_bonds": 0}, "structure_from_the_learned_potentials": {"cell_angstrom": [10.5, 10.5, 29.0], "elements": "O O O O O O O O O Si O O Si Si O Si Si Si O O O O O O O Si O O O O O Si O O O O O O O O O O Si Si Si O Si O O O Si O O O Si Si O O Si Si Si O Si O Si Si O O Si O Si Si O Hf O O Hf Hf Hf O O Hf Hf O O O O Hf O O O O Hf Hf Hf Hf Hf O O O O Hf Hf O O O Hf O Hf O O O Hf Hf O O Hf O O Hf O Hf O O O Hf Hf O O O O O O Hf O O O O O O O O O O O La O O La O Tl O O O La O O Tl O La La La", "tags": "011011101101010001010010001001110010000111001101111111010001000001001111211122121221111211221111112221122222122211212222221212211111221222121111111111111111111111", "positions_angstrom": [[2.528, 2.356, 7.574], [1.81, 6.818, 10.521], [9.63, 0.482, 10.252], [9.384, 2.866, 5.301], [2.03, 2.151, 13.277], [10.313, 3.461, 13.979], [10.131, 6.724, 12.035], [5.701, 1.542, 7.959], [5.902, 2.261, 10.813], [3.018, 7.228, 9.438], [9.777, 0.232, 5.571], [2.068, 4.842, 13.449], [1.121, 2.605, 8.348], [9.199, 0.83, 11.764], [4.651, 5.591, 5.031], [5.046, 5.304, 8.185], [5.757, 1.38, 6.346], [10.363, 9.822, 9.364], [10.267, 6.33, 7.387], [10.496, 0.477, 12.695], [6.161, 8.542, 7.689], [0.676, 4.146, 8.191], [3.378, 7.188, 13.367], [8.3, 8.687, 6.019], [2.06, 7.514, 8.172], [2.782, 2.344, 5.955], [3.808, 1.477, 9.659], [6.246, 7.569, 5.246], [6.214, 5.723, 7.154], [10.274, 8.351, 10.018], [1.465, 10.258, 9.225], [8.772, 3.045, 13.653], [2.756, 3.814, 5.267], [6.211, 10.37, 5.872], [6.298, 9.684, 10.192], [10.495, 1.789, 7.506], [9.468, 9.701, 8.025], [2.093, 6.323, 5.862], [4.251, 1.66, 5.733], [4.092, 8.484, 9.558], [1.35, 2.21, 9.888], [6.446, 7.069, 9.92], [6.706, 8.83, 6.192], [8.045, 3.649, 5.888], [2.348, 0.905, 10.025], [8.77, 2.348, 12.161], [3.29, 5.213, 5.85], [3.574, 5.69, 15.414], [2.464, 0.41, 11.557], [4.157, 6.067, 9.364], [1.423, 3.471, 14.109], [5.429, 3.906, 8.957], [6.5, 8.254, 12.475], [7.877, 4.423, 13.656], [1.117, 7.121, 6.901], [6.518, 9.741, 11.803], [1.428, 1.684, 5.306], [7.371, 4.934, 5.059], [9.78, 4.975, 8.153], [1.609, 0.575, 12.94], [6.162, 5.963, 5.548], [6.855, 2.518, 5.911], [9.676, 9.382, 6.455], [8.59, 4.231, 7.327], [10.389, 1.69, 5.875], [5.767, 8.405, 9.3], [3.717, 4.89, 7.38], [0.492, 8.458, 6.209], [3.526, 5.624, 13.774], [9.707, 5.642, 9.686], [5.243, 2.3, 9.341], [0.096, 6.821, 10.513], [3.554, 9.086, 23.969], [5.135, 6.416, 19.625], [5.372, 3.819, 18.802], [10.171, 10.338, 20.153], [1.805, 2.686, 23.538], [1.805, 7.935, 23.536], [1.573, 3.135, 20.114], [7.056, 6.645, 23.905], [2.193, 0.05, 18.078], [3.554, 5.271, 22.438], [5.305, 7.934, 23.537], [1.264, 7.666, 15.872], [1.33, 6.012, 17.806], [3.522, 2.882, 20.543], [5.477, 8.299, 19.207], [0.058, 0.021, 22.438], [10.318, 2.363, 19.642], [4.355, 6.028, 17.843], [0.052, 3.836, 23.962], [5.303, 9.401, 22.149], [4.098, 9.844, 18.477], [5.109, 2.025, 19.949], [7.295, 4.083, 18.535], [10.171, 6.837, 16.96], [7.677, 5.482, 15.445], [7.32, 10.385, 20.279], [0.056, 6.647, 23.905], [3.556, 1.396, 23.911], [1.805, 4.15, 22.147], [6.687, 1.67, 16.195], [2.979, 7.107, 16.859], [8.807, 9.405, 22.145], [1.807, 1.423, 21.957], [8.808, 6.676, 21.951], [8.805, 2.684, 23.531], [0.056, 9.088, 23.963], [8.604, 1.427, 19.8], [7.052, 3.834, 23.958], [5.301, 1.422, 21.951], [7.056, 1.395, 23.902], [0.764, 9.402, 18.81], [1.614, 6.458, 19.803], [5.305, 6.673, 21.953], [7.946, 2.108, 17.899], [5.303, 2.684, 23.532], [8.804, 4.153, 22.144], [8.81, 1.425, 21.949], [0.054, 5.27, 22.436], [1.807, 6.672, 21.953], [7.055, 0.018, 22.436], [5.126, 1.106, 18.003], [3.555, 3.837, 23.964], [5.098, 2.205, 15.113], [7.054, 5.27, 22.436], [3.555, 0.019, 22.442], [0.062, 7.701, 19.837], [3.934, 0.173, 20.27], [8.489, 5.688, 17.496], [0.457, 4.928, 20.316], [3.42, 5.65, 20.364], [1.808, 9.399, 22.145], [8.806, 7.937, 23.533], [8.155, 2.054, 14.775], [3.554, 6.645, 23.908], [0.055, 1.395, 23.908], [5.302, 4.151, 22.142], [2.545, 8.134, 18.823], [7.055, 9.086, 23.962], [2.128, 3.235, 18.277], [4.052, 8.751, 16.594], [6.728, 10.255, 15.723], [9.745, 8.71, 17.617], [7.017, 5.733, 19.963], [5.177, 8.826, 14.532], [5.415, 0.02, 12.707], [1.928, 3.31, 15.594], [3.906, 3.707, 16.878], [4.714, 4.83, 13.0], [0.571, 1.818, 16.997], [9.454, 6.48, 15.155], [7.175, 2.797, 20.219], [6.45, 6.766, 14.758], [4.733, 2.239, 12.793], [6.706, 3.992, 16.516], [2.017, 9.897, 13.907], [8.911, 9.693, 15.001], [7.993, 10.349, 12.172], [6.618, 6.075, 11.969], [1.042, 7.685, 13.595], [8.221, 8.197, 19.948]]}, "structure_after_r2SCAN": {"cell_angstrom": [10.5, 10.5, 29.0], "elements": "O O O O O O O O O Si O O Si Si O Si Si Si O O O O O O O Si O O O O O Si O O O O O O O O O O Si Si Si O Si O O O Si O O O Si Si O O Si Si Si O Si O Si Si O O Si O Si Si O Hf O O Hf Hf Hf O O Hf Hf O O O O Hf O O O O Hf Hf Hf Hf Hf O O O O Hf Hf O O O Hf O Hf O O O Hf Hf O O Hf O O Hf O Hf O O O Hf Hf O O O O O O Hf O O O O O O O O O O O La O O La O Tl O O O La O O Tl O La La La", "tags": "011011101101010001010010001001110010000111001101111111010001000001001111211122121221111211221111112221122222122211212222221212211111221222121111111111111111111111", "positions_angstrom": [[2.528, 2.356, 7.574], [1.859, 6.818, 10.546], [9.858, 0.468, 10.193], [9.384, 2.866, 5.301], [2.472, 1.81, 13.079], [10.916, 3.365, 13.767], [10.116, 6.742, 11.98], [5.701, 1.542, 7.959], [6.161, 2.177, 10.691], [3.057, 7.247, 9.427], [9.777, 0.232, 5.571], [2.8, 4.458, 13.145], [1.121, 2.605, 8.348], [9.469, 0.843, 11.693], [4.651, 5.591, 5.031], [5.046, 5.304, 8.185], [5.757, 1.38, 6.346], [10.499, 9.819, 9.258], [10.267, 6.33, 7.387], [10.7, 0.422, 12.681], [6.161, 8.542, 7.689], [0.676, 4.146, 8.191], [3.863, 6.95, 13.193], [8.3, 8.687, 6.019], [2.06, 7.514, 8.172], [2.782, 2.344, 5.955], [3.886, 1.531, 9.741], [6.246, 7.569, 5.246], [6.214, 5.723, 7.154], [10.4, 8.352, 9.932], [1.559, 10.292, 8.939], [9.35, 2.993, 13.511], [2.756, 3.814, 5.267], [6.211, 10.37, 5.872], [6.454, 9.628, 10.123], [10.495, 1.789, 7.506], [9.468, 9.701, 8.025], [2.093, 6.323, 5.862], [4.251, 1.66, 5.733], [4.153, 8.479, 9.552], [1.415, 2.172, 9.868], [6.522, 7.002, 9.862], [6.706, 8.83, 6.192], [8.045, 3.649, 5.888], [2.422, 0.857, 9.893], [9.21, 2.422, 11.978], [3.29, 5.213, 5.85], [4.195, 5.379, 15.185], [2.427, 0.048, 11.283], [4.161, 6.073, 9.339], [2.017, 3.201, 13.887], [5.449, 3.91, 8.95], [6.984, 8.251, 12.356], [8.458, 4.349, 13.606], [1.117, 7.121, 6.901], [6.773, 9.731, 11.704], [1.428, 1.684, 5.306], [7.371, 4.934, 5.059], [9.78, 4.975, 8.153], [1.831, 0.306, 12.763], [6.162, 5.963, 5.548], [6.855, 2.518, 5.911], [9.676, 9.382, 6.455], [8.59, 4.231, 7.327], [10.389, 1.69, 5.875], [5.834, 8.353, 9.297], [3.717, 4.89, 7.38], [0.492, 8.458, 6.209], [4.154, 5.401, 13.549], [9.702, 5.652, 9.69], [5.32, 2.31, 9.332], [0.15, 6.843, 10.477], [4.169, 8.58, 23.74], [5.752, 5.896, 19.424], [6.026, 3.468, 18.672], [10.801, 9.829, 19.991], [2.42, 2.179, 23.309], [2.421, 7.428, 23.307], [2.184, 2.626, 19.895], [7.672, 6.139, 23.676], [2.815, -0.371, 17.892], [4.169, 4.764, 22.209], [5.92, 7.427, 23.308], [1.878, 7.332, 15.723], [1.994, 5.55, 17.561], [4.132, 2.407, 20.324], [6.099, 7.788, 19.016], [0.674, -0.486, 22.208], [10.959, 1.812, 19.38], [4.948, 5.615, 17.627], [0.668, 3.329, 23.733], [5.919, 8.894, 21.92], [4.73, 9.418, 18.316], [5.742, 1.598, 19.756], [7.953, 3.697, 18.376], [10.82, 6.503, 16.86], [8.234, 5.343, 15.386], [7.932, 9.912, 20.033], [0.671, 6.14, 23.676], [4.172, 0.889, 23.682], [2.421, 3.643, 21.918], [7.375, 1.437, 15.957], [3.59, 6.72, 16.66], [9.422, 8.898, 21.916], [2.422, 0.917, 21.728], [9.424, 6.169, 21.722], [9.42, 2.177, 23.302], [0.671, 8.581, 23.733], [9.212, 0.954, 19.581], [7.667, 3.328, 23.729], [5.917, 0.915, 21.722], [7.671, 0.888, 23.673], [1.404, 8.977, 18.618], [2.236, 5.964, 19.562], [5.92, 6.166, 21.724], [8.569, 1.738, 17.682], [5.918, 2.178, 23.303], [9.42, 3.646, 21.914], [9.426, 0.918, 21.72], [0.67, 4.763, 22.207], [2.423, 6.165, 21.724], [7.67, -0.488, 22.207], [5.714, 0.695, 17.865], [4.17, 3.33, 23.735], [5.719, 2.006, 14.99], [7.669, 4.763, 22.207], [4.17, -0.488, 22.213], [0.624, 7.141, 19.436], [4.529, -0.314, 20.1], [9.077, 5.478, 17.422], [1.085, 4.424, 20.08], [4.029, 5.151, 20.133], [2.423, 8.892, 21.916], [9.422, 7.43, 23.304], [8.791, 1.918, 14.582], [4.17, 6.138, 23.679], [0.671, 0.888, 23.679], [5.918, 3.644, 21.913], [3.155, 7.694, 18.662], [7.671, 8.579, 23.733], [2.729, 2.782, 18.063], [4.655, 8.376, 16.447], [7.333, 10.034, 15.478], [10.37, 8.42, 17.386], [7.661, 5.288, 19.814], [5.693, 8.648, 14.41], [5.609, -0.11, 12.623], [2.563, 3.027, 15.352], [4.503, 3.364, 16.724], [5.434, 4.738, 12.807], [1.222, 1.407, 16.724], [10.069, 6.173, 15.066], [7.816, 2.335, 20.017], [7.111, 6.703, 14.657], [5.142, 2.195, 12.712], [7.366, 3.738, 16.388], [2.2, 9.589, 13.697], [9.394, 9.22, 14.74], [8.153, 10.516, 12.073], [7.383, 6.089, 11.835], [1.504, 7.34, 13.46], [8.806, 7.693, 19.68]]}, "run_times": ["melt and quench of 2 cells with the learned potential PET-MAD, 64 runs (162 atoms): 4,202 to 8,250 s each on 4 vCPUs (AMD EPYC).", "r²SCAN relaxation, 127 runs (162 atoms): 141 to 1,299 s each on 16 vCPUs (AMD EPYC, Intel Xeon).", "HSE06 single point, 4 runs (162 atoms): 503 to 770 s each on 16 vCPUs (AMD EPYC, Intel Xeon)."]}